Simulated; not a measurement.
{"formula": "CrSb2", "space_group": "Pnnm", "property": "relaxed structure and ground state", "method": {"name": "LAK", "program": "VASP 6.6.1", "in_general": "The crystal is relaxed with density functional theory in VASP, a plane-wave PAW code, using LAK, a meta-GGA functional, with spin. DFT starts from a learned potential's guess (PET-MAD or PET-OMat) where that lies near the starting structure, and from the starting structure too where the guess goes far. A few collinear magnetic orders are tried wherever a moment survives, and the relaxation keeps the starting symmetry unless such an order lowers it. All this is at 0 K, for perfectly ordered crystals, without zero-point energy, spin–orbit coupling, a Hubbard U or long-range dispersion forces. VASP gives the energies, forces and stresses, and our own optimiser moves the atoms and the cell, with the stress corrected for the finite cutoff."}, "caution": "Some of these results are doubtful; see the notes after them.", "values": {"volume_Å3_per_atom": 25.13, "density_g_per_cm3": 6.51, "formation_energy_eV_per_atom": 0.016, "band_gap_eV": 0.0, "magnetic_order": "antiferromagnetic", "net_spin_moment_μB_per_formula_unit": 0.0, "largest_atomic_spin_moment_μB": 3.32}, "structure": {"cell": {"a": 6.238, "b": 7.143, "c": 3.383}, "sites": [["Cr", "2a", 0, 0, 0], ["Sb", "4g", 0.1739, 0.366, 0]], "relaxed_in": "LAK", "starting_structure": "a measured one from the Crystallography Open Database", "before_relaxation": {"space_group": "Pnnm", "cell": {"a": 6.027, "b": 6.874, "c": 3.272}, "sites": [["Cr", "2a", 0, 0, 0], ["Sb", "4g", 0.1764, 0.3638, 0]]}}, "measured": ["Measured at an unlisted temperature: a = 6.027 Å, b = 6.874 Å and c = 3.272 Å (Acta Chemica Scandinavica A 33, 469, 1979; COD 9012573). The relaxed volume is 11.2% larger. In the measured cell, the relaxed fractional coordinates put every atom within 0.03 Å of its measured place."], "notes_on_the_results": {"notes": ["Relaxed CrSb₂: space group Pnnm, 6 atoms in the primitive cell, 25.13 Å³ per atom, 6.51 g/cm³", "Neighbours: Cr has 6 Sb (4 at 2.81 and 2 at 2.83 Å) and 2 Cr at 3.38 Å. Sb has 3 Cr (2 at 2.81 and 1 at 2.83 Å) and 1 Sb at 2.89 Å.", "Formation energy: 0.016 eV per atom, from antiferromagnetic bcc Cr (space group Im-3m) and rhombohedral Sb (space group R-3m).", "Magnetism: antiferromagnetic, with no net moment. Spins are opposed in all of the Cr–Cr pairs at 3.38 Å. The spins form alternating (011) layers, 3.1 Å apart. The moments within atomic spheres, whose radii are about 0.4 of each atom's shortest bond and so grow with it, are Cr ±3.32, Sb ±0.07 μB.", "This is the lowest state found from 12 collinear starts. On the structure relaxed from parallel spins, rougher runs with fewer k-points give the states these energies in meV per Cr, by the share of Cr–Cr pairs that are opposed: none at 3.43 Å, half at 5.05 Å, all at 6.25 Å and all at 7.16 Å, −45; this order (all at 3.43 Å, half at 5.05 Å, none at 6.25 Å and all at 7.16 Å), −31; all at 3.43 Å, half at 5.05 Å, none at 6.25 Å and none at 7.16 Å, −15.1; none at 3.43 Å, half at 5.05 Å, all at 6.25 Å and half at 7.16 Å, −5.6; parallel, 0. With each relaxed and with the full k-points, this state lies 36 meV per Cr below parallel spins. The order that is lowest in the list ends 21 meV per Cr above this one. The list leaves out further states, from −4.8 up.", "This order shifts atoms by up to 0.02 Å, which is averaged out in the structure above.", "Band gap (LAK): none, as the valence and conduction bands overlap, by at least 0.59 eV. The density of states at the Fermi level, averaged over about 0.1 eV, is 0.26 per eV per atom."]}, "run_times": {"this_calculation": ["VASP, LAK single point, 9 runs (6 atoms, spin-polarised, light settings): from 2.4 min (32 k-points) to 8.5 min (288 k-points) on 4 vCPUs, summing to 54 min.", "VASP, LAK single point, 16 runs (spin-polarised): from 3.0 min (6 atoms, 320 k-points) to 3.2 h (12 atoms, 180 k-points) on 16 vCPUs, summing to 11 h.", "The learned potential PET-OMat, finite-difference Hessian to precondition DFT's relaxation, 6 runs: from 8 s to 13 s (both of those: 12 atoms) on 4 vCPUs, summing to 59 s.", "VASP, LAK relaxation, 2 runs (6 atoms, spin-polarised): 22 min (144 k-points, 9 steps) and 29 min (320 k-points, 6 steps) on 16 vCPUs (AMD EPYC).", "VASP, LAK relaxation, 5 runs (12 atoms, spin-polarised): from 41 min (80 k-points, 6 steps) to 3.1 h (80 k-points, 7 steps) on 32 vCPUs, summing to 8.5 h.", "VASP, LAK single point with band energies (12 atoms, 192 k-points, bands at 206 k-points, spin-polarised): 46 min on 32 vCPUs (Intel Xeon).", "Together these used 490 vCPU-hours."]}}